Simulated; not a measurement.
{"material": "amorphous SiO₂/largely crystalline HfO₂ with an oxide layer of 50% Ge and 50% Ra", "family": "dipole layers between amorphous silica and largely crystalline hafnia", "design": {"dopant": "Ra", "codopant": "Ge", "share": 50}, "added_cations_1e14_per_cm2": {"Ge": 3.63, "Ra": 3.63}, "method": "Learned potentials made this structure. NEP89 quenched the two films, and PET-MAD relaxed them, and then, with every mass set to 25 u, melted the middle of the stack at 5000 K, held it at 3200 K for 4.5 ps, cooled it to 1400 K in 9 ps and then to 100 K, and relaxed it. r²SCAN at 500 eV (PAW, Γ point, dipole correction) then relaxed it for up to 12 steps, towards 0.12 eV/Å. Atoms tagged 0 stayed where the potentials put them, and those tagged 2 moved as one body. The undoped stacks' and crystalline oxides' values were calculated beforehand in the DFT code, with the same PAW files. A threshold shift is the vacuum step of a blank, which is the same stack with a layer of HfO₂, less this stack's.", "check_against_measurements": "This method missed its check: for six elements, differences between mean shifts were 0.32 V off, where 0.25 was allowed and predicting no change gives 0.44. That supports a large change's direction, and not its size. The other quantities are unchecked. No measured shift was compared for Ge. No measured shift was compared for Ra.", "limits": "There is no silicon channel, gate metal or fixed charge, and the layer was put at the interface by hand. The potentials have no explicit long-range electrostatics. PET-MAD's energies favour large dipoles more than r²SCAN's do, so it probably exaggerates differences between layers. The slab's free faces can set its gap. The melt's height is fixed by an assumed volume for each oxide, which the added thickness mostly repeats.", "note": "This is one small glass. Its step scatters from glass to glass by 0.6 to 1.2 V, depending on the layer, so only the mean of many is a prediction. A state's shares are as the DFT code divides it among the atoms, and another division would give other shares.", "zero_of_the_shifts": "The blank only adds HfO₂ to HfO₂, which should shift nothing, yet its vacuum step lies 0.26 ± 0.05 V from that of the stack with no layer, for an unknown cause. So the zero of these shifts is unsure by about that much, and those from the blank were mostly more negative than the measured ones.", "threshold_shift_of_all_cells_V": {"mean": -0.895, "standard_error": 0.082, "cells": 118, "mean_from_the_stack_with_no_layer": -0.644}, "r2SCAN": {"vacuum_step_hafnia_less_silica_eV": -0.199, "slab_gap_eV": 2.498, "highest_filled_state_shares": {"O": 0.93, "Si": 0.0, "Hf": 0.05, "Ge": 0.0, "Ra": 0.02}, "lowest_empty_state_shares": {"O": 0.6, "Si": 0.09, "Hf": 0.02, "Ge": 0.29, "Ra": 0.01}, "threshold_shift_V": -1.14, "largest_force_left_eV_per_angstrom": 0.063, "dopants": {"Ge": {"effective_coordination_number": 3.84, "oxygen_bond_angstrom": 1.753, "share_of_its_oxygens_on_Si": 0.67, "share_of_its_oxygens_on_Hf": 0.27}, "Ra": {"effective_coordination_number": 6.58, "oxygen_bond_angstrom": 2.798, "share_of_its_oxygens_on_Si": 0.17, "share_of_its_oxygens_on_Hf": 0.83}}, "Si_O_Si_bridges": 41, "oxygens_on_one_Si": 14, "O_O_bonds": 0}, "structure_from_the_learned_potentials": {"cell_angstrom": [10.5, 10.5, 30.0], "elements": "O Si O O O O Si O O O Si O O O Si O O Si O Si O Si O O O Si O Si Si O Si Si O O O O Si O O O O O Si O O O O O Si Si Si Si O O O O O O O O Si O O Si Si Si O O Si O Si O Hf O O O Hf Hf Hf O O O Hf Hf O O O Hf Hf O O Hf O O O O Hf O O Hf Hf Hf O O O O O O Hf O Hf O O O O O Hf O Hf Hf O Hf O Hf O O O O O O Hf O Hf O O O O O Hf Hf O O O O Ge Ge O Ra O O O O Ge O O Ra O O O Ra O Ge O Ra", "tags": "10101111011001011011101010001011110111000010000100101010010000010110110022222221112212211212111112211222112221112121212121212121221122121211121111111111111111111111", "positions_angstrom": [[6.709, 0.965, 16.426], [9.276, 6.598, 8.946], [1.121, 0.172, 10.676], [2.996, 5.014, 5.229], [8.867, 0.028, 10.724], [8.874, 6.634, 12.922], [3.701, 5.835, 10.548], [7.701, 8.951, 13.134], [1.563, 6.036, 6.96], [8.533, 6.332, 10.338], [10.282, 10.346, 11.554], [9.256, 2.443, 7.513], [2.486, 1.594, 8.953], [9.988, 8.195, 14.6], [8.118, 1.306, 7.402], [10.164, 8.776, 12.008], [2.815, 6.707, 14.65], [5.619, 5.34, 8.5], [3.705, 1.176, 11.23], [2.243, 1.346, 10.494], [7.702, 4.486, 12.068], [3.418, 9.474, 7.483], [5.117, 2.793, 12.819], [8.483, 7.932, 8.428], [5.508, 9.069, 10.927], [4.455, 5.193, 5.932], [5.246, 6.572, 5.569], [1.819, 4.564, 6.296], [6.225, 2.499, 16.208], [4.248, 5.209, 7.59], [3.952, 8.834, 10.377], [1.156, 4.006, 10.268], [4.963, 5.136, 14.19], [10.464, 4.636, 11.181], [0.328, 7.123, 8.892], [6.454, 6.728, 11.926], [9.222, 8.195, 13.185], [1.612, 2.701, 11.129], [0.644, 3.569, 8.801], [4.739, 2.2, 7.646], [10.146, 8.079, 6.518], [4.772, 8.794, 6.907], [7.902, 6.04, 11.766], [6.522, 4.073, 7.981], [7.016, 1.912, 6.368], [3.622, 9.763, 9.086], [6.17, 6.789, 8.028], [6.471, 1.192, 11.297], [5.922, 2.996, 6.89], [5.887, 7.631, 6.654], [7.825, 1.24, 10.371], [8.675, 8.676, 7.002], [3.67, 7.32, 9.908], [8.685, 10.321, 7.051], [9.675, 3.332, 13.579], [0.257, 4.085, 6.193], [2.465, 3.141, 6.818], [2.416, 4.997, 10.099], [2.119, 8.528, 7.336], [7.323, 1.287, 8.817], [10.026, 3.853, 7.647], [3.101, 0.407, 6.75], [5.366, 3.873, 5.63], [4.017, 6.386, 13.652], [0.922, 7.451, 7.399], [5.068, 1.334, 12.086], [8.78, 2.508, 10.706], [9.201, 5.213, 8.047], [5.432, 3.558, 14.197], [5.114, 5.187, 10.036], [3.167, 1.871, 7.498], [7.318, 8.254, 6.164], [9.743, 2.456, 23.241], [8.388, 9.459, 24.702], [3.137, 5.955, 24.712], [8.388, 5.955, 24.703], [9.756, 5.954, 23.235], [7.086, 4.203, 24.341], [9.756, 9.457, 23.233], [9.482, 5.99, 21.086], [9.041, 0.233, 18.516], [9.335, 1.083, 15.903], [1.841, 7.705, 24.342], [7.093, 7.706, 24.333], [0.836, 6.577, 16.92], [8.329, 0.719, 22.752], [5.938, 2.458, 24.77], [0.221, 9.317, 18.812], [8.338, 7.82, 20.645], [3.08, 4.198, 22.761], [7.063, 6.68, 19.747], [1.833, 0.707, 24.349], [6.527, 4.154, 20.144], [7.114, 9.394, 20.598], [6.838, 1.308, 19.614], [9.449, 7.66, 18.923], [5.39, 2.587, 19.371], [0.686, 2.456, 24.771], [5.608, 4.203, 22.957], [0.016, 1.856, 14.536], [2.751, 4.232, 20.628], [4.504, 5.956, 23.239], [0.36, 4.203, 22.959], [5.948, 5.961, 24.761], [9.703, 9.481, 20.98], [9.209, 2.447, 20.951], [3.092, 7.708, 22.757], [5.607, 0.71, 22.957], [4.491, 2.457, 23.248], [4.017, 1.153, 18.921], [2.929, 0.882, 20.615], [4.125, 7.377, 19.033], [5.949, 9.454, 24.763], [6.23, 3.241, 17.591], [5.618, 7.707, 22.945], [4.076, 4.188, 19.052], [7.086, 0.708, 24.34], [5.68, 6.024, 17.269], [4.503, 9.457, 23.241], [3.025, 7.567, 20.668], [3.129, 2.458, 24.73], [5.391, 5.807, 19.166], [8.33, 4.197, 22.753], [8.42, 4.274, 20.553], [0.696, 5.959, 24.766], [4.261, 5.913, 21.128], [3.137, 9.459, 24.713], [1.745, 2.539, 20.671], [0.36, 0.71, 22.958], [3.078, 0.719, 22.762], [1.195, 8.029, 15.631], [9.351, 4.676, 18.823], [1.835, 4.203, 24.348], [8.38, 2.458, 24.721], [10.44, 0.678, 12.926], [0.37, 7.706, 22.948], [1.599, 4.562, 18.797], [8.343, 7.708, 22.748], [8.309, 0.54, 20.608], [0.405, 6.081, 19.247], [1.653, 5.932, 20.905], [0.696, 9.453, 24.764], [3.826, 9.469, 21.025], [4.945, 0.102, 13.213], [3.595, 9.443, 13.347], [6.237, 8.386, 12.366], [3.037, 9.056, 11.731], [0.412, 2.36, 18.204], [3.634, 5.978, 12.158], [1.492, 7.9, 19.394], [6.915, 3.356, 14.916], [1.402, 0.182, 19.545], [8.255, 0.096, 16.847], [0.747, 9.422, 16.914], [4.316, 2.494, 21.152], [2.998, 4.727, 16.574], [4.727, 2.697, 15.439], [1.32, 2.682, 15.649], [7.74, 8.984, 16.76], [8.106, 6.307, 16.655], [4.819, 7.957, 13.54], [9.232, 3.628, 11.948], [2.459, 9.457, 14.584], [5.475, 9.466, 18.456]]}, "structure_after_r2SCAN": {"cell_angstrom": [10.5, 10.5, 30.0], "elements": "O Si O O O O Si O O O Si O O O Si O O Si O Si O Si O O O Si O Si Si O Si Si O O O O Si O O O O O Si O O O O O Si Si Si Si O O O O O O O O Si O O Si Si Si O O Si O Si O Hf O O O Hf Hf Hf O O O Hf Hf O O O Hf Hf O O Hf O O O O Hf O O Hf Hf Hf O O O O O O Hf O Hf O O O O O Hf O Hf Hf O Hf O Hf O O O O O O Hf O Hf O O O O O Hf Hf O O O O Ge Ge O Ra O O O O Ge O O Ra O O O Ra O Ge O Ra", "tags": "10101111011001011011101010001011110111000010000100101010010000010110110022222221112212211212111112211222112221112121212121212121221122121211121111111111111111111111", "positions_angstrom": [[6.625, 1.111, 16.314], [9.276, 6.598, 8.946], [1.138, 0.155, 10.61], [2.996, 5.014, 5.229], [8.898, 0.059, 10.672], [8.872, 6.66, 12.903], [3.682, 5.867, 10.524], [7.713, 8.995, 13.04], [1.563, 6.036, 6.96], [8.522, 6.328, 10.321], [10.307, 10.321, 11.502], [9.256, 2.443, 7.513], [2.486, 1.594, 8.953], [9.976, 8.307, 14.523], [8.118, 1.306, 7.402], [10.154, 8.744, 11.901], [2.759, 6.858, 14.562], [5.619, 5.34, 8.5], [3.714, 1.185, 11.199], [2.246, 1.342, 10.493], [7.714, 4.499, 12.057], [3.418, 9.474, 7.483], [5.091, 2.875, 12.693], [8.483, 7.932, 8.428], [5.508, 9.058, 10.886], [4.455, 5.193, 5.932], [5.246, 6.572, 5.569], [1.819, 4.564, 6.296], [6.162, 2.638, 16.083], [4.248, 5.209, 7.59], [3.948, 8.834, 10.377], [1.16, 4.007, 10.272], [4.886, 5.208, 14.094], [10.471, 4.652, 11.159], [0.328, 7.123, 8.892], [6.447, 6.736, 11.902], [9.223, 8.226, 13.123], [1.607, 2.695, 11.12], [0.644, 3.569, 8.801], [4.739, 2.2, 7.646], [10.146, 8.079, 6.518], [4.772, 8.794, 6.907], [7.897, 6.052, 11.765], [6.522, 4.073, 7.981], [7.016, 1.912, 6.368], [3.622, 9.763, 9.086], [6.17, 6.789, 8.028], [6.49, 1.203, 11.281], [5.922, 2.996, 6.89], [5.887, 7.631, 6.654], [7.839, 1.257, 10.368], [8.675, 8.676, 7.002], [3.65, 7.336, 9.847], [8.685, 10.321, 7.051], [9.713, 3.292, 13.516], [0.257, 4.085, 6.193], [2.465, 3.141, 6.818], [2.424, 4.986, 10.071], [2.119, 8.528, 7.336], [7.323, 1.287, 8.817], [10.026, 3.853, 7.647], [3.101, 0.407, 6.75], [5.366, 3.873, 5.63], [3.97, 6.476, 13.613], [0.922, 7.451, 7.399], [5.078, 1.378, 12.053], [8.769, 2.551, 10.654], [9.201, 5.213, 8.047], [5.382, 3.648, 14.083], [5.098, 5.203, 10.024], [3.167, 1.871, 7.498], [7.318, 8.254, 6.164], [9.616, 2.702, 23.087], [8.262, 9.706, 24.547], [3.011, 6.202, 24.557], [8.261, 6.201, 24.549], [9.629, 6.201, 23.08], [6.96, 4.449, 24.186], [9.629, 9.703, 23.078], [9.34, 6.226, 20.94], [8.917, 0.412, 18.394], [9.267, 1.272, 15.839], [1.714, 7.951, 24.187], [6.966, 7.952, 24.178], [0.749, 6.771, 16.864], [8.203, 0.966, 22.597], [5.812, 2.704, 24.615], [0.121, 9.545, 18.711], [8.207, 8.047, 20.473], [2.953, 4.444, 22.606], [6.941, 7.002, 19.441], [1.707, 0.954, 24.194], [6.438, 4.427, 19.966], [7.001, 9.624, 20.478], [6.718, 1.532, 19.467], [9.363, 7.891, 18.784], [5.287, 2.829, 19.236], [0.559, 2.702, 24.616], [5.482, 4.449, 22.802], [0.058, 1.817, 14.495], [2.651, 4.479, 20.468], [4.377, 6.202, 23.084], [0.233, 4.449, 22.804], [5.821, 6.207, 24.607], [9.58, 9.702, 20.826], [9.094, 2.672, 20.791], [2.965, 7.954, 22.603], [5.481, 0.956, 22.802], [4.365, 2.703, 23.094], [3.907, 1.411, 18.768], [2.833, 1.118, 20.451], [3.98, 7.61, 18.854], [5.822, 9.7, 24.608], [6.148, 3.423, 17.436], [5.492, 7.954, 22.79], [3.988, 4.42, 18.893], [6.96, 0.955, 24.186], [5.507, 6.196, 17.064], [4.376, 9.704, 23.086], [2.934, 7.813, 20.51], [3.003, 2.705, 24.575], [5.265, 6.061, 18.959], [8.204, 4.443, 22.598], [8.316, 4.491, 20.405], [0.57, 6.205, 24.611], [4.161, 6.162, 20.973], [3.01, 9.705, 24.558], [1.666, 2.782, 20.546], [0.233, 0.956, 22.803], [2.952, 0.966, 22.608], [1.157, 8.176, 15.595], [9.26, 4.898, 18.695], [1.708, 4.449, 24.193], [8.253, 2.704, 24.566], [10.491, 0.625, 12.87], [0.244, 7.953, 22.794], [1.504, 4.788, 18.696], [8.216, 7.954, 22.593], [8.174, 0.756, 20.46], [0.317, 6.305, 19.121], [1.547, 6.179, 20.79], [0.569, 9.699, 24.61], [3.73, 9.711, 20.866], [4.965, 0.158, 13.175], [3.618, 9.505, 13.34], [6.24, 8.399, 12.334], [3.054, 9.071, 11.73], [0.253, 2.595, 18.161], [3.584, 6.076, 12.11], [1.378, 8.14, 19.288], [6.863, 3.461, 14.779], [1.269, 0.422, 19.457], [8.169, 0.262, 16.73], [0.704, 9.622, 16.802], [4.228, 2.742, 21.007], [2.915, 4.788, 16.462], [4.667, 2.783, 15.299], [1.348, 2.69, 15.532], [7.681, 9.158, 16.552], [8.037, 6.542, 16.646], [4.836, 8.014, 13.513], [9.237, 3.637, 11.926], [2.495, 9.623, 14.576], [5.372, 9.695, 18.278]]}, "run_times": ["melt and quench of 2 cells with the learned potential PET-MAD, 64 runs (164 atoms): 2,034 to 4,594 s each on 4 vCPUs (AMD EPYC, Intel Xeon).", "r²SCAN relaxation, 128 runs (164 atoms): 271 to 3,019 s each on 16 vCPUs (AMD EPYC, Intel Xeon).", "HSE06 single point, 4 runs (164 atoms): 438 to 837 s each on 16 vCPUs (AMD EPYC, Intel Xeon)."]}